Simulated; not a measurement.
{"material": "amorphous La₃₉Si₃₆Al₂₅ oxide", "nominal_atomic_percent": {"Al": 9.33, "La": 14.55, "O": 62.69, "Si": 13.43}, "how_its_cells_were_made": "The learned potential PET-MAD-S 1.6 cooled 6 melts of about 100 atoms (starting temperature 3700 to 4300 K) at 81 to 94 K/ps, with its pressure corrected to DFT's, to 45% of their starting temperature, and then to 300 K in a few ps. VASP, in r²SCAN+rVV10 without spin, then relaxed each glass's atoms and volume at 0 K. Springs kept the hot anions from pairing. So fast a quench leaves more disorder than a real glass has, and the composition may really crystallise or unmix.", "cell": "Number 2 of 6. One cell's values scatter about the glass's.", "atoms_in_the_cell": {"Al": 10, "La": 14, "O": 62, "Si": 13}, "structure": {"method": "A learned potential's quench, last relaxed in r²SCAN+rVV10 by our DFT code.", "cubic_cell_side_angstrom": 11.196, "positions_angstrom": {"Al": [[5.33, 5.67, 6.55], [4.14, 8.64, 6.49], [5.74, 4.02, 4.03], [2.85, 3.94, 6.61], [9.64, 6.66, 4.44], [0.81, 7.39, 11.07], [2.1, 9.88, 9.06], [3.84, 3.21, 9.08], [9.88, 10.5, 2.66], [5.45, 8.78, 3.52]], "La": [[10.13, 8.42, 8.58], [3.41, 0.8, 7.39], [10.33, 4.75, 9.69], [8.58, 7.47, 1.2], [2.99, 6.5, 3.77], [10.9, 1.74, 7.24], [7.31, 1.97, 9.27], [6.11, 4.93, 11.18], [6.12, 1.28, 1.79], [10.92, 1.38, 11.16], [2.9, 6.55, 8.74], [2.34, 4.19, 0.7], [5.86, 8.98, 9.62], [2.55, 10.74, 2.71]], "O": [[6.21, 7.36, 0.84], [5.69, 1.17, 5.4], [1.28, 0.06, 8.28], [2.05, 5.46, 6.24], [6.98, 5.59, 6.97], [2.4, 4.33, 3.15], [7.47, 9.95, 5.96], [9.32, 10.07, 4.2], [1.59, 8.4, 3.95], [8.96, 7.83, 5.53], [9.93, 2.37, 9.18], [8.48, 5.85, 3.42], [4.58, 2.84, 3.33], [10.29, 7.19, 10.86], [6.31, 2.61, 0.06], [4.76, 7.21, 7.24], [7.68, 4.38, 9.29], [2.96, 8.98, 7.77], [8.75, 9.93, 1.46], [6.54, 6.69, 9.42], [1.45, 5.87, 10.46], [3.99, 7.84, 10.71], [3.97, 4.63, 10.1], [5.03, 2.06, 8.5], [7.98, 1.32, 6.66], [0.24, 9.82, 2.26], [6.71, 4.11, 2.55], [1.32, 7.5, 1.55], [10.34, 2.01, 4.98], [10.06, 1.02, 2.45], [2.41, 2.92, 7.98], [11.14, 4.22, 7.4], [6.99, 10.82, 8.41], [9.31, 3.41, 2.86], [5.34, 10.55, 3.58], [9.54, 10.62, 7.57], [2.18, 1.78, 2.82], [4.28, 8.46, 2.21], [10.89, 5.82, 5.25], [3.56, 10.77, 9.73], [8.29, 9.08, 10.28], [7.16, 8.53, 3.69], [3.09, 2.17, 10.48], [3.27, 0.12, 4.94], [1.15, 8.66, 9.86], [4.95, 10.2, 6.44], [7.93, 1.45, 3.95], [4.1, 0.44, 1.07], [6.84, 3.42, 5.26], [0.24, 3.48, 0.17], [4.93, 5.36, 4.83], [4.06, 5.96, 1.49], [0.48, 6.76, 7.77], [1.7, 0.1, 0.29], [4.36, 8.24, 4.79], [8.68, 0.62, 10.85], [2.82, 2.8, 5.32], [8.47, 5.07, 0.92], [10.32, 7.57, 3.04], [9.0, 6.46, 8.44], [6.47, 10.54, 0.22], [4.25, 4.58, 7.45]], "Si": [[7.52, 5.81, 8.45], [4.57, 7.42, 0.98], [8.07, 10.38, 0.04], [4.85, 11.04, 5.04], [9.51, 2.0, 3.64], [2.94, 2.89, 3.69], [0.42, 5.57, 6.64], [8.01, 10.88, 7.17], [7.15, 1.87, 5.35], [8.24, 9.08, 4.82], [8.28, 4.58, 2.46], [0.55, 8.29, 2.75], [3.15, 0.61, 10.97]]}}, "density": {"method": "The volume that VASP's r²SCAN+rVV10 gave after the learned potential's quench.", "known_error": "It was 4% from the measured density (root mean square) in 45 oxide glasses and dense films.", "g_per_cm3": 4.23}, "thermal_conductivity": {"method": "Calculated by the harmonic theory of Allen and Feldman, in r²SCAN+rVV10 without spin, by our plane-wave PAW DFT code. That relaxed the cell's atoms again at its volume, to 0.003 eV/Å, and found its force constants by perturbation theory, at 500 eV and Γ. They were interpolated to 4×4×4 wavevectors, with the long-ranged forces of the Born charges. A mode's diffusivity sums its couplings to the others by the heat flux, and we gave that sum's delta function a Gaussian's standard deviation of 1.2 meV, which is four spacings of the lower half of the modes. The modes have Bose–Einstein statistics, and the structure is frozen at every temperature. Anharmonicity, the long free paths of sound waves, any electrons' heat and a film's interfaces are left out.", "known_error": "It usually reads low, and it failed its check on films. For about 55 bulk oxide glasses at room temperature, it gave a median 0.8 of the measured value, and 0.65 to 1.1 for eight in ten. About a quarter of those were measured as diffusivities, which we multiplied by our own heat capacities. For 19 oxide and nitride films the median was 0.8 too, but that range was 0.5 to 1.6, and it predicted the changes between one laboratory's films no better than assuming none. In–Zn and In–Ga–Zn oxides read 0.45 to 0.75, and no oxide of Hf or Zr could be checked. Other temperatures are nearly unchecked, and the cold values can be much lower still, as Si₃N₄'s was at 100 K.", "at_300_k_w_per_m_k": 0.681, "along_x_y_and_z_at_300_k_w_per_m_k": [0.603, 0.756, 0.683], "by_temperature_w_per_m_k": {"100 K": 0.363, "150 K": 0.489, "200 K": 0.576, "250 K": 0.637, "300 K": 0.681, "400 K": 0.739, "500 K": 0.773, "600 K": 0.795}}, "dielectric_response": {"method": "Perturbation theory in r²SCAN+rVV10 by our DFT code, on a shifted 2×2×2 mesh, with the ions' part from the harmonic modes at Γ. One soft mode can dominate that part in a cell.", "known_error": "These weren't themselves checked against measurements. In 356 oxide cells both constants were a median 2% above those of a method in VASP, whose static constant erred by about 25% against measured oxides. That one was 1.6 to 1.8 times too high for five of nine films with much La or Zr, and only 0.4 to 0.6 of the four highest measured constants, those of Nb₂O₅, SrTa₂O₆, LaLuO₃ and a bismuth borate.", "electronic_dielectric_constant": 3.1, "static_dielectric_constant": 11.7, "mean_born_charges_e": {"Al": 2.67, "La": 3.96, "O": -1.99, "Si": 3.14}}, "run_times": ["r²SCAN+rVV10 relaxation, perturbation theory with a field and Allen–Feldman sums in our DFT code (99 atoms): 528 s on 16 vCPUs (AMD EPYC)."]}